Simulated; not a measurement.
{"formula": "BaNb2O3(PO4)2", "space_group": "R-3c", "property": "Seebeck coefficient against doping and temperature", "of": {"carriers": "holes"}, "method": {"name": "Boltzmann equation at a constant relaxation time, on HSE06's bands with spin–orbit coupling, as our own script fitted them to its levels and r²SCAN's", "program": "The DFT code and BoltzTraP2 26.3.1", "known_error": "In our only tests with gaps over 1 eV in r²SCAN, on three oxides and TiCoSb, whose gaps reach 2.2 eV, it fell short of all 14 measured coefficients, typically by a third. Our checks add no k-points between the lines that a note describes, so a value can occasionally be off by several times what they show, above all where many bands cross near an edge, as in a supercell."}, "notes": ["Each mass is that of one parabolic band with as many holes and the same conductivity or Seebeck coefficient.", "The values without an axis are for grains of all orientations side by side.", "While one sign of carrier conducts, the coefficient depends on how the relaxation time changes with energy, and not on its length. The second set of values has scattering in proportion to the density of states, which in doped crystals missed measurements by more, nearly always falling short, and sometimes had the wrong sign.", "Doping only moves the Fermi level in the static crystal's bands, which is crude at 10²¹ per cm³. Phonon drag and polarons are left out, and whether the crystal can be so doped or so heated isn't calculated.", "The remaining notes are on the crystal's structure and ground state.", "In a wide-gap oxide of Ti, V, Nb, Ta, Mo or W, the gap in r²SCAN is typically 0 to 15% below the measured edge of absorption, by our tests."], "caution": "Some of these results are doubtful; see the notes after them.", "structure": {"cell": {"a": 5.089, "c": 59.069}, "sites": [["Ba", "6b", 0, 0, 0], ["Nb", "12c", 0, 0, 0.0656], ["P", "12c", 0, 0, 0.2009], ["O", "12c", 0, 0, 0.1754], ["O", "18e", 0.3856, 0, 0.25], ["O", "36f", 0.0138, 0.4339, 0.3765]], "relaxed_in": "r²SCAN", "starting_structure": "a calculated one from the Materials Cloud three-dimensional crystals database, as copied in the data set Massive Atomic Diversity"}, "values": {"net_doping_per_cm3": [1e+18, 1e+19, 1e+20, 1e+21], "seebeck_coefficient_microvolt_per_K": {"300 K": [702, 504, 313, 156], "600 K": [805, 607, 410, 217], "900 K": [847, 648, 450, 254]}, "seebeck_coefficient_with_scattering_by_density_of_states_microvolt_per_K": {"300 K": [590, 392, 199, 51], "600 K": [732, 534, 338, 165], "900 K": [805, 607, 410, 223]}, "seebeck_coefficient_by_axis_microvolt_per_K": {"a": {"300 K": [724, 527, 335, 173], "600 K": [819, 620, 423, 228], "900 K": [852, 654, 455, 257]}, "c": {"300 K": [null, null, null, null], "600 K": [null, null, null, null], "900 K": [null, null, null, null]}}, "conductivity_over_relaxation_time_1e18_per_ohm_m_s": {"300 K": [0.0039, 0.039, 0.37, 2.8], "600 K": [0.0023, 0.023, 0.23, 2.1], "900 K": [0.0018, 0.018, 0.18, 1.7]}, "conductivity_over_relaxation_time_by_axis_1e18_per_ohm_m_s": {"a": {"300 K": [0.0037, 0.037, 0.36, 3.0], "600 K": [0.0025, 0.025, 0.25, 2.4], "900 K": [0.0021, 0.021, 0.21, 2.0]}, "c": {"300 K": [null, null, null, null], "600 K": [null, null, null, null], "900 K": [null, null, null, null]}}, "fermi_level_below_the_valence_band_top_eV": {"300 K": [-0.15, -0.09, -0.02, 0.05], "600 K": [-0.37, -0.25, -0.13, 0.0], "900 K": [-0.61, -0.43, -0.25, -0.06]}, "conductivity_mass_in_electron_masses": {"300 K": [7.2, 7.2, 7.6, 10], "600 K": [12, 12, 12, 14], "900 K": [16, 16, 16, 17]}, "seebeck_mass_in_electron_masses": {"300 K": [5.0, 5.0, 5.2, 6.5], "600 K": [5.6, 5.6, 5.6, 5.6], "900 K": [5.1, 5.1, 5.1, 5.0]}, "highest_power_factor_over_relaxation_time_1e10_W_per_m_K2_s": {"300 K": 6.8, "600 K": 9.7, "900 K": 11}, "doping_at_that_power_factor_per_cm3": {"300 K": 1e+21, "600 K": 1e+21, "900 K": 1e+21}, "seebeck_coefficient_at_that_power_factor_microvolt_per_K": {"300 K": 156, "600 K": 217, "900 K": 254}, "gap_of_these_bands_eV": 4.15}, "ground_state": {"method": "r²SCAN", "program": "dft", "energy_above_hull_meV_per_atom": 0, "magnetic_order": "none"}, "notes_on_the_results": {"notes": ["The holes are so heavy that they may hop rather than move in bands, which the calculation assumes.", "The bands are r²SCAN's, corrected by a fit to HSE06's own levels at 34 k-points. Near the edges the fit misses a point that is left out of it by about 2 meV, on average.", "The bands have a gap of 4.15 eV, against a gap of 3.09 eV in r²SCAN with spin–orbit coupling.", "The sums count the calculated bands' states within 1.2 eV of the band edges, with BoltzTraP2's limit on the Fermi function's argument (fd._FD_XMAX) set to 60. For the second set, our script finds the mean squared velocity at each energy in bins of 0.005 meV, on up to eight randomly shifted k-meshes.", "BoltzTraP2 interpolated the bands from 545 k-points that symmetry leaves distinct, and misses further points near the edges by about 1 meV. The crystal's lattice planes lie up to 19.7 Å apart, so each k-point near a band edge was put on a line of 16 across the zone, at right angles to those planes. As a check, the sums were repeated with lines of half as many, and with a Fourier series that is smoother from one line to the next, each time with other random shifts. That changes the given tables of Seebeck coefficients and conductivities by 4% or less, with a coefficient's size taken as at least 86 μV/K and at most 500. Any that it changes by over 5%, or doesn't give, is null, as is an axis's coefficient wherever its conductivity is. So is any mass or power factor that rests on one, or itself changes by over 10%, or whose best doping isn't settled.", "The highest power factor is sought among the dopings of 10¹⁷ to 10²¹ per cm³ that give the coefficient the carriers' own sign, and leave the Fermi level within 0.5 eV of the gap. At 300, 600 and 900 K it is still rising at one of those limits."]}, "run_times": {"this_property": ["r²SCAN+SOC single point with band energies, 4 runs (32 atoms, 25 k-points): from 11 s (bands at 4 k-points) to 52 s (bands at 36 k-points) on 16 vCPUs (AMD EPYC), summing to 2.1 min.", "Gaussian-process model of a hybrid's correction to the bands, 3 runs: 1 s each on 4 vCPUs (AMD EPYC), summing to 3 s.", "HSE06+SOC single point with band energies, 5 runs (32 atoms, 16 k-points, bands at 6 k-points, light settings): 2.2 to 2.3 min each on 32 vCPUs (AMD EPYC), summing to 11 min.", "r²SCAN+SOC single point with band energies, 8 runs (32 atoms, 25 k-points): from 56 s to 3.2 min (both of those: bands at 61 k-points) on 16 vCPUs (Intel Xeon), summing to 17 min.", "BoltzTraP2, band interpolation and Boltzmann transport, 3 runs (32 atoms, 24 bands): from 31 s (277 irreducible k-points) to 66 s (545 irreducible k-points) on 4 vCPUs (AMD EPYC), summing to 2.7 min.", "Together these used 11 vCPU-hours."]}}